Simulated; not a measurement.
{"formula": "C12H18O5", "space_group": "Pc", "property": "spin–orbit splittings at the band edges", "method": {"name": "r²SCAN with spin–orbit coupling", "program": "dft", "known_error": "In our tests on 11 semiconductors with no atom heavier than tellurium, r²SCAN's split-off energies were typically 5% under the measured ones (in Carrier and Wei, arXiv:cond-mat/0403409), while its gaps are usually too narrow, and its spin splittings have had only one test against measurement (Sakano et al., arXiv:1205.3005)."}, "notes": ["The bands, and so the gap, were made self-consistent with spin–orbit coupling, with no atom moved.", "The remaining notes are on the crystal's structure and ground state.", "In a crystal of molecules, the gap in r²SCAN+rVV10 was typically 35 to 45% narrower than by G₀W₀ in our tests."], "values": {"r²SCAN_gap_without_the_coupling_eV": 3.39, "r²SCAN_gap_with_the_coupling_eV": 3.39, "valence_top_at": "Γ", "conduction_bottom_at": "Γ", "valence_spin_splitting_meV": 0, "valence_spin_splitting_coefficient_α_eV_Å": "under 0.05", "conduction_spin_splitting_meV": 0, "conduction_spin_splitting_coefficient_α_eV_Å": "under 0.05"}, "structure": {"cell": {"a": 7.461, "b": 8.57, "c": 11.672, "beta": 129.67}, "sites": [["C", "2a", 0, 0.0088, 0], ["C", "2a", 0.0107, 0.2665, 0.1116], ["C", "2a", 0.0318, 0.1056, 0.904], ["C", "2a", 0.0604, 0.3475, 0.0154], ["C", "2a", 0.2379, 0.0553, 0.6346], ["C", "2a", 0.232, 0.4809, 0.097], ["C", "2a", 0.3833, 0.1307, 0.6024], ["C", "2a", 0.6218, 0.3865, 0.0255], ["C", "2a", 0.7598, 0.2253, 0.4786], ["C", "2a", 0.8442, 0.1327, 0.4122], ["C", "2a", 0.8808, 0.3773, 0.1366], ["C", "2a", 0.8853, 0.1103, 0.0456], ["H", "2a", 0.1218, 0.0424, 0.8732], ["H", "2a", 0.1811, 0.2474, 0.2202], ["H", "2a", 0.1728, 0.4363, 0.6375], ["H", "2a", 0.2457, 0.4608, 0.52], ["H", "2a", 0.2764, 0.187, 0.4933], ["H", "2a", 0.4035, 0.4373, 0.1914], ["H", "2a", 0.484, 0.0386, 0.6012], ["H", "2a", 0.5033, 0.2143, 0.6896], ["H", "2a", 0.5478, 0.2912, 0.0459], ["H", "2a", 0.5581, 0.3745, 0.9121], ["H", "2a", 0.5625, 0.4958, 0.0388], ["H", "2a", 0.6032, 0.1683, 0.4483], ["H", "2a", 0.7154, 0.3427, 0.4323], ["H", "2a", 0.7039, 0.1292, 0.9471], ["H", "2a", 0.8828, 0.4494, 0.8237], ["H", "2a", 0.8611, 0.1406, 0.802], ["H", "2a", 0.8843, 0.05, 0.1275], ["H", "2a", 0.8874, 0.2292, 0.6001], ["O", "2a", 0.1704, 0.2387, 0.9852], ["O", "2a", 0.3043, 0.0451, 0.7602], ["O", "2a", 0.7904, 0.1662, 0.2927], ["O", "2a", 0.8471, 0.3972, 0.8824], ["O", "2a", 0.9934, 0.4592, 0.2486]], "relaxed_in": "r²SCAN+rVV10", "starting_structure": "a measured one from the Crystallography Open Database"}, "ground_state": {"method": "r²SCAN+rVV10", "program": "dft", "energy_above_hull_meV_per_atom": 170, "magnetic_order": "none"}, "notes_on_the_results": {"notes": ["Without the coupling, neither edge is a threefold level that lies clear of the other bands, so no split-off energy is given.", "Spins at the valence edge: the band's two branches lie within 1 meV of each other. Near Γ they have no splitting that is linear in k, or one with a coefficient under 0.05 eV Å.", "Spins at the conduction edge: the band's two branches lie within 1 meV of each other. Near Γ they have no splitting that is linear in k, or one with a coefficient under 0.05 eV Å.", "The remaining notes are on the crystal's structure and ground state.", "Its volume ends 6% smaller than in the measured structure from which it began. The calculation leaves out thermal and zero-point expansion."]}, "run_times": {"this_property": ["r²SCAN single point, 2 runs (70 atoms): 7 s (3×3×3 k-mesh) and 26 s (72 k-points) on 16 vCPUs.", "r²SCAN single point with band energies, 2 runs (70 atoms, 3×3×3 k-mesh): 9 s (bands at 5 k-points) and 34 s (bands at 50 k-points) on 16 vCPUs.", "r²SCAN+SOC single point with band energies (70 atoms, 3×3×3 k-mesh, with a search for the band edges over many further k-points): 2.7 min on 16 vCPUs (Intel Xeon).", "Together these used 64 vCPU-minutes."]}}